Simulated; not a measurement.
{"formula": "Rb3Ac2PuTe6", "space_group": "C2/m", "property": "band gap", "method": {"name": "HSE06, without phonons or spin–orbit coupling", "program": "dft", "known_error": "We have no test on such magnets, and in our tests on four magnetic dioxides of actinides HSE06 missed the measured gap by 0.3 eV on average."}, "notes": ["The least direct gap is taken within one spin.", "Spin–orbit coupling, which is left out, splits a partly filled f shell, and may change this gap markedly.", "Coordinates of k are in the reciprocal axes of the conventional cell.", "The remaining notes are on the crystal's structure and ground state.", "A partly filled 5f shell has several states in r²SCAN, and a calculation can end in one that is up to 0.1 eV per atom above the lowest, with another gap and another ranking of the magnetic orders.", "r²SCAN+rVV10 can choose the wrong magnetic order, or give one to a crystal that really has none."], "caution": "The crystal's structure or ground state is in some doubt; see the notes after the results.", "values": {"band_gap_eV": 2.16, "gap_type": "indirect", "valence_top_at": "Γ", "conduction_bottom_at": "zone-boundary point k = (0, 1, 0)", "least_direct_gap_eV": 2.29, "least_direct_gap_at": "Γ", "band_gap_with_spin_orbit_eV": null}, "structure": {"cell": {"a": 8.28, "b": 14.292, "c": 8.859, "beta": 108.14}, "sites": [["Rb", "2a", 0, 0, 0], ["Rb", "4g", 0, 0.33, 0], ["Ac", "4h", 0, 0.1662, 0.5], ["Pu", "2d", 0, 0.5, 0.5], ["Te", "4i", 0.2506, 0, 0.7134], ["Te", "8j", 0.2308, 0.3398, 0.712]], "relaxed_in": "r²SCAN+rVV10", "starting_structure": "a calculated one from the Alexandria database"}, "ground_state": {"method": "r²SCAN+rVV10", "program": "dft", "energy_above_hull_meV_per_atom": 5, "band_gap_eV": 0.91, "band_gap_with_spin_orbit_eV": 0.84, "magnetic_order": "ferromagnetic", "kind_of_order_is_decided_in_this_method": false}, "notes_on_the_results": {"notes": ["Both edges belong to the majority spin.", "HSE06 with spin–orbit coupling isn't set up here for magnets. The change that the coupling makes in r²SCAN+rVV10 would leave a gap of 2.10 eV, but what it does to this partly filled shell there needn't hold in HSE06.", "The remaining notes are on the crystal's structure and ground state.", "The ground state's moments on plutonium are the spins alone, without the orbital moments that spin–orbit coupling brings. The real moments on plutonium, and their order, may be quite different, or they may vanish.", "The magnetic order is undecided, since the lowest states are too close to rank with confidence.", "The gap depends on the order: in r²SCAN+rVV10 and on the same k-points, another state, with opposed spins and no net moment, has a gap that is 0.09 eV wider."]}, "run_times": {"this_property": ["HSE06 single point with band energies, 2 runs (12 atoms, 12 k-points, bands at 5 k-points, spin-polarised): 7.3 to 8.7 min each on 32 vCPUs (Intel Xeon).", "PBEsol+U single point, 2 runs (12 atoms, 6 k-points, spin-polarised): 34 s to 1.8 min each on 4 vCPUs (Intel Xeon).", "PBEsol+U search for the lowest filling of the orbitals (12 atoms, 6 k-points, spin-polarised, light settings): 2.9 min on 4 vCPUs (Intel Xeon).", "Together these used 8.9 vCPU-hours."]}}